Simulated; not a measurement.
{"formula": "Cs2AgInBr6", "space_group": "Fm-3m", "property": "relaxed structure and formation energy", "method": {"name": "r²SCAN+rVV10", "program": "dft"}, "notes": ["A learned potential took the relaxation's first steps, and DFT finished it. No distortion of lower symmetry was looked for, except any that an order of spins or orbitals brings, so the crystal may be unstable against one.", "The hull is built from a list of measured and predicted phases of these elements, in the same method. Most of those were relaxed by a learned potential and then loosely by DFT, which in a few left the potential's cell as it was.", "In our tests the cohesive energies of 22 transition metals missed by 0.4 eV per atom on average, and a compound carries its elements' errors in proportion.", "The formation energy is relative to bcc Cs, fcc Ag, fcc In and solid Br₂.", "Our list of phases has no other structure of this formula, so none was compared.", "The relaxed crystal is itself among the listed phases, one from the Materials Project.", "r²SCAN+rVV10 puts Cu's and Ag's filled d levels too high, so such a compound's gap is typically 1 to 2 eV too narrow, and can close."], "caution": "Some of these results are doubtful; see the notes after them.", "values": {"formation_energy_eV_per_atom": -1.375, "energy_above_hull_meV_per_atom": 0, "cohesive_energy_eV_per_atom": 3.0, "band_gap_eV": 0.69, "gap_is_direct": true, "least_direct_gap_eV": 0.69, "density_g_per_cm3": 4.88, "volume_Å3_per_atom": 32.91, "magnetic_order": "none", "dimensions_of_bonding": 3, "is_polar": false, "nearest_neighbours_Å": {"In–Br": 2.69, "Ag–Br": 2.79, "Cs–Br": 3.88}, "neighbours": {"Cs": "12 Br at 3.88 Å [CsBr₁₂ cuboctahedron]", "Ag": "6 Br at 2.79 Å [AgBr₆ octahedron]", "In": "6 Br at 2.69 Å [InBr₆ octahedron]", "Br": "1 In at 2.69 Å, 1 Ag at 2.79 Å (In–Br–Ag 180°) and 4 Cs at 3.88 Å"}, "lowest_mixture_of_other_formulas": [{"formula": "Cs3In2Br9", "space_group": "P6_3/mmc", "share_of_atoms": 0.467, "formation_energy_eV_per_atom": -1.537, "structure_is_from": "Alexandria"}, {"formula": "Cs3InBr6", "space_group": "P4_2/m", "share_of_atoms": 0.333, "formation_energy_eV_per_atom": -1.702, "structure_is_by_analogy": true}, {"formula": "AgBr", "space_group": "Fm-3m", "share_of_atoms": 0.2, "formation_energy_eV_per_atom": -0.436, "structure_is_from": "the Materials Project"}], "energy_above_that_mixture_meV_per_atom": -3}, "measured": ["Measured: optical gap 2.36 eV (powder, diffuse reflectance)."], "structure": {"cell": {"a": 10.959}, "sites": [["Cs", "8c", 0.25, 0.25, 0.25], ["Ag", "4a", 0, 0, 0], ["In", "4b", 0.5, 0.5, 0.5], ["Br", "24e", 0.255, 0, 0]], "relaxed_in": "r²SCAN+rVV10", "before_relaxation": {"source": "a calculated one from the Materials Project", "space_group": "Fm-3m", "cell": {"a": 11.224}, "sites": [["Cs", "8c", 0.25, 0.25, 0.25], ["Ag", "4a", 0, 0, 0], ["In", "4b", 0.5, 0.5, 0.5], ["Br", "24e", 0.256, 0, 0]]}}, "notes_on_the_results": {"notes": ["With a gap as narrow as this crystal's, r²SCAN+rVV10 can put the wrong valley lowest, as it does in Ge.", "Through its 6 Br, Ag shares corners with 6 In. Through its 6 Br, In shares corners with 6 Ag. That count leaves out Cs.", "No moments survive from a start with parallel spins.", "The band gap is direct, at Γ."], "on_the_method": {"known_error": "On compounds with a large volume per atom in our tests, it missed measured formation enthalpies by 0.06 eV per atom and volumes by 1.7% on average. Its competing phases and elements may have used any of our builds. Put on one zero, their energies agreed within 0.13 meV per atom in nine of ten, but about one magnetic run in fifty ended in another state."}}, "run_times": {"relaxation_and_ground_state": ["r²SCAN+rVV10 single point, 3 runs (10 atoms): from 9 s (3×3×3 k-mesh, spin-polarised) to 10 s (5×5×5 k-mesh) on 4 vCPUs (Intel Xeon), summing to 28 s.", "r²SCAN+rVV10 relaxation (10 atoms, 4×4×4 k-mesh, 5 steps): 16 s on 4 vCPUs (Intel Xeon).", "r²SCAN+rVV10 single point with band energies, 2 runs (10 atoms, 4×4×4 k-mesh): 9 s (bands at 2 k-points) and 17 s (bands at 32 k-points) on 4 vCPUs (Intel Xeon).", "Together these used 4.7 vCPU-minutes."]}}